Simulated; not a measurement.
{"material": "amorphous Hf₉₅Zr₅ oxide", "nominal_atomic_percent": {"Hf": 31.67, "O": 66.67, "Zr": 1.67}, "how_its_cells_were_made": "The learned potential PET-MAD-S 1.6 cooled 6 melts of about 99 atoms (starting temperature 4200 to 4500 K) at 93 to 290 K/ps, with its pressure corrected to DFT's, to 45% of their starting temperature, and then to 300 K in a few ps. VASP, in r²SCAN+rVV10 without spin, then relaxed each glass's atoms and volume at 0 K. Springs kept the hot anions from pairing. So fast a quench leaves more disorder than a real glass has, and the composition may really crystallise or unmix.", "cell": "Number 5 of 6. One cell's values scatter about the glass's.", "atoms_in_the_cell": {"Hf": 32, "O": 66, "Zr": 1}, "structure": {"method": "A learned potential's quench, last relaxed in r²SCAN+rVV10 by our DFT code.", "cubic_cell_side_angstrom": 10.75, "positions_angstrom": {"Hf": [[6.97, 10.68, 1.96], [3.23, 6.97, 5.51], [3.15, 6.62, 1.29], [8.31, 4.69, 6.34], [3.88, 0.37, 3.15], [1.2, 8.46, 3.65], [9.25, 7.77, 6.46], [8.39, 1.81, 9.47], [0.54, 2.52, 5.92], [8.53, 8.63, 10.12], [10.01, 2.36, 2.89], [4.1, 3.12, 4.93], [5.74, 7.25, 7.73], [0.9, 2.71, 10.62], [6.71, 3.08, 1.72], [9.28, 5.13, 0.82], [5.27, 5.81, 3.43], [9.34, 10.28, 4.31], [3.04, 5.26, 8.94], [7.32, 1.73, 6.47], [4.15, 9.25, 10.3], [6.22, 9.09, 4.91], [10.39, 10.51, 8.05], [0.88, 5.25, 3.21], [8.33, 7.11, 3.23], [4.44, 1.65, 9.64], [6.38, 6.52, 0.35], [10.57, 4.93, 8.56], [2.73, 10.38, 6.78], [6.17, 4.14, 8.85], [0.81, 10.35, 1.0], [3.68, 3.54, 1.53]], "O": [[1.48, 9.28, 8.03], [2.78, 4.93, 2.73], [10.51, 1.19, 4.56], [10.45, 8.93, 0.1], [2.82, 7.13, 10.05], [5.42, 9.82, 3.21], [2.18, 9.46, 10.6], [4.82, 7.87, 0.85], [5.3, 3.14, 0.27], [7.37, 0.03, 5.38], [4.31, 5.16, 5.11], [8.33, 7.15, 0.91], [4.73, 8.37, 6.02], [2.36, 9.96, 2.52], [4.85, 5.47, 1.42], [5.71, 1.44, 2.48], [6.47, 7.23, 4.21], [7.87, 9.15, 3.3], [4.79, 0.2, 0.3], [8.55, 0.88, 2.9], [2.37, 3.17, 5.84], [9.99, 8.18, 4.46], [7.91, 3.42, 8.01], [10.41, 6.15, 10.22], [10.64, 9.77, 2.75], [3.81, 6.39, 7.37], [2.73, 4.83, 0.22], [3.71, 0.49, 5.12], [1.29, 6.25, 8.17], [9.2, 6.08, 7.6], [1.39, 6.49, 4.72], [8.65, 6.17, 5.06], [8.62, 3.56, 2.1], [0.34, 4.02, 1.46], [3.67, 0.34, 8.4], [1.39, 7.18, 2.1], [9.21, 1.37, 7.5], [7.36, 4.67, 10.61], [0.46, 1.49, 1.6], [8.69, 10.55, 9.34], [7.12, 9.43, 0.48], [9.74, 3.46, 10.0], [5.51, 2.45, 6.11], [4.96, 8.79, 8.64], [3.21, 2.28, 3.13], [4.23, 3.54, 8.63], [1.47, 3.76, 8.94], [9.77, 9.79, 6.27], [3.79, 7.22, 3.47], [7.17, 7.36, 9.32], [7.33, 8.2, 6.57], [1.16, 0.83, 6.92], [5.33, 3.74, 3.19], [8.13, 3.0, 5.24], [0.3, 0.89, 9.88], [9.86, 8.43, 8.4], [9.86, 5.97, 2.58], [10.26, 3.94, 6.8], [2.84, 2.16, 0.21], [6.39, 1.82, 8.84], [7.59, 1.57, 0.58], [5.17, 5.85, 9.46], [0.19, 3.65, 4.17], [6.51, 5.33, 7.19], [2.2, 8.87, 5.37], [7.08, 5.68, 2.34]], "Zr": [[1.0, 7.92, 9.48]]}}, "density": {"method": "The volume that VASP's r²SCAN+rVV10 gave after the learned potential's quench.", "known_error": "It was 4% from the measured density (root mean square) in 45 oxide glasses and dense films.", "g_per_cm3": 9.17}, "thermal_conductivity": {"method": "Calculated by the harmonic theory of Allen and Feldman, in r²SCAN+rVV10 without spin, by our plane-wave PAW DFT code. That relaxed the cell's atoms again at its volume, to 0.003 eV/Å, and found its force constants by perturbation theory, at 500 eV and Γ. They were interpolated to 4×4×4 wavevectors, with the long-ranged forces of the Born charges. A mode's diffusivity sums its couplings to the others by the heat flux, and we gave that sum's delta function a Gaussian's standard deviation of 1.1 meV, which is four spacings of the lower half of the modes. The modes have Bose–Einstein statistics, and the structure is frozen at every temperature. Anharmonicity, the long free paths of sound waves, any electrons' heat and a film's interfaces are left out.", "known_error": "It usually reads low, and it failed its check on films. For about 55 bulk oxide glasses at room temperature, it gave a median 0.8 of the measured value, and 0.65 to 1.1 for eight in ten. About a quarter of those were measured as diffusivities, which we multiplied by our own heat capacities. For 19 oxide and nitride films the median was 0.8 too, but that range was 0.5 to 1.6, and it predicted the changes between one laboratory's films no better than assuming none. In–Zn and In–Ga–Zn oxides read 0.45 to 0.75, and no oxide of Hf or Zr could be checked. Other temperatures are nearly unchecked, and the cold values can be much lower still, as Si₃N₄'s was at 100 K.", "at_300_k_w_per_m_k": 0.797, "along_x_y_and_z_at_300_k_w_per_m_k": [0.797, 0.852, 0.742], "by_temperature_w_per_m_k": {"100 K": 0.401, "150 K": 0.545, "200 K": 0.655, "250 K": 0.737, "300 K": 0.797, "400 K": 0.872, "500 K": 0.914, "600 K": 0.94}}, "dielectric_response": {"method": "Perturbation theory in r²SCAN+rVV10 by our DFT code, on a shifted 2×2×2 mesh, with the ions' part from the harmonic modes at Γ. One soft mode can dominate that part in a cell.", "known_error": "These weren't themselves checked against measurements. In 356 oxide cells both constants were a median 2% above those of a method in VASP, whose static constant erred by about 25% against measured oxides. That one was 1.6 to 1.8 times too high for five of nine films with much La or Zr, and only 0.4 to 0.6 of the four highest measured constants, those of Nb₂O₅, SrTa₂O₆, LaLuO₃ and a bismuth borate.", "electronic_dielectric_constant": 4.33, "static_dielectric_constant": 18.8, "mean_born_charges_e": {"Hf": 4.97, "O": -2.49, "Zr": 5.15}}, "notes_on_the_results": {"remarks": ["1 of the 6 melts showed Bragg peaks at first, and ended amorphous only when cooled again, faster."]}, "run_times": ["r²SCAN+rVV10 relaxation, perturbation theory with a field and Allen–Feldman sums in our DFT code (99 atoms): 891 s on 16 vCPUs (AMD EPYC)."]}